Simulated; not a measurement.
{"formula": "LiLa2TaO6", "space_group": "P2_1/c", "property": "Seebeck coefficient against doping and temperature", "of": {"carriers": "electrons"}, "method": {"name": "Boltzmann equation at a constant relaxation time, on HSE06's bands with spin–orbit coupling", "program": "The DFT code and BoltzTraP2 26.3.1", "known_error": "In our only tests with gaps over 1 eV in r²SCAN, on three oxides and TiCoSb, whose gaps reach 2.2 eV, it fell short of all 14 measured coefficients, typically by a third. Our tests had bands that were fitted to HSE06's levels at fewer k-points."}, "notes": ["Each mass is that of one parabolic band with as many electrons and the same conductivity or Seebeck coefficient.", "The values without an axis are for grains of all orientations side by side. In so low a symmetry the axes are the conductivity's principal ones, which are found anew at each doping and temperature.", "While one sign of carrier conducts, the coefficient depends on how the relaxation time changes with energy, and not on its length. The second set of values has scattering in proportion to the density of states, which in doped crystals missed measurements by more, nearly always falling short, and sometimes had the wrong sign.", "The highest power factor is sought among the dopings of 10¹⁷ to 10²¹ per cm³ that give the coefficient the carriers' own sign, and leave the Fermi level within 0.5 eV of the gap.", "Doping only moves the Fermi level in the static crystal's bands, which is crude at 10²¹ per cm³. Phonon drag and polarons are left out, and whether the crystal can be so doped or so heated isn't calculated.", "The remaining notes are on the crystal's structure and ground state.", "In a wide-gap oxide of Ti, V, Nb, Ta, Mo or W, the gap in r²SCAN is typically 0 to 15% below the measured edge of absorption, by our tests."], "structure": {"cell": {"a": 5.625, "b": 5.774, "c": 9.723, "beta": 125.03}, "sites": [["Li", "2a", 0, 0, 0], ["La", "4e", 0.2378, 0.0498, 0.7481], ["Ta", "2d", 0.5, 0, 0.5], ["O", "4e", 0.1684, 0.1905, 0.454], ["O", "4e", 0.26, 0.7163, 0.4478], ["O", "4e", 0.354, 0.0313, 0.2602]], "relaxed_in": "r²SCAN", "starting_structure": "a calculated one from the Open Quantum Materials Database"}, "values": {"net_doping_per_cm3": [1e+18, 1e+19, 1e+20, 1e+21], "seebeck_coefficient_microvolt_per_K": {"300 K": [-574, -379, -203, -73], "600 K": [-697, -499, -305, -131], "900 K": [-753, -555, -358, -169]}, "seebeck_coefficient_with_scattering_by_density_of_states_microvolt_per_K": {"300 K": [-479, -283, -102, -6], "600 K": [-598, -401, -207, -46], "900 K": [-669, -470, -274, -92]}, "seebeck_coefficient_by_axis_microvolt_per_K": {"best conducting": {"300 K": [-580, -384, -209, -77], "600 K": [-700, -502, -307, -130], "900 K": [-751, -553, -355, -164]}, "second": {"300 K": [-574, -378, -200, -55], "600 K": [-686, -488, -293, -118], "900 K": [-744, -545, -348, -162]}, "third": {"300 K": [-536, -340, -168, -119], "600 K": [-717, -520, -331, -183], "900 K": [-794, -596, -400, -216]}}, "conductivity_over_relaxation_time_1e18_per_ohm_m_s": {"300 K": [0.019, 0.18, 1.7, 10], "600 K": [0.011, 0.11, 1.0, 7.6], "900 K": [0.007, 0.07, 0.68, 5.6]}, "conductivity_over_relaxation_time_by_axis_1e18_per_ohm_m_s": {"best conducting": {"300 K": [0.034, 0.33, 3.0, 20], "600 K": [0.02, 0.2, 1.9, 15], "900 K": [0.013, 0.13, 1.3, 11]}, "second": {"300 K": [0.017, 0.17, 1.5, 8.8], "600 K": [0.0093, 0.093, 0.89, 6.2], "900 K": [0.0058, 0.058, 0.56, 4.5]}, "third": {"300 K": [0.005, 0.048, 0.38, 1.8], "600 K": [0.0026, 0.026, 0.24, 1.9], "900 K": [0.002, 0.02, 0.19, 1.7]}}, "fermi_level_above_the_conduction_band_bottom_eV": {"300 K": [-0.1, -0.04, 0.03, 0.13], "600 K": [-0.29, -0.17, -0.05, 0.09], "900 K": [-0.51, -0.33, -0.15, 0.04]}, "conductivity_mass_in_electron_masses": {"300 K": [1.5, 1.5, 1.7, 2.8], "600 K": [2.6, 2.6, 2.8, 3.7], "900 K": [4.0, 4.0, 4.1, 5.0]}, "seebeck_mass_in_electron_masses": {"300 K": [1.9, 1.9, 2.1, 2.5], "600 K": [2.4, 2.4, 2.5, 2.5], "900 K": [2.5, 2.5, 2.5, 2.4]}, "highest_power_factor_over_relaxation_time_1e10_W_per_m_K2_s": {"300 K": 8.0, "600 K": 14, "900 K": 16}, "doping_at_that_power_factor_per_cm3": {"300 K": 3e+20, "600 K": 5e+20, "900 K": 8e+20}, "seebeck_coefficient_at_that_power_factor_microvolt_per_K": {"300 K": -137, "600 K": -174, "900 K": -187}, "gap_of_these_bands_eV": 5.62}, "ground_state": {"method": "r²SCAN", "program": "dft", "energy_above_hull_meV_per_atom": 3, "magnetic_order": "none"}, "notes_on_the_results": {"notes": ["HSE06's levels were calculated at every k-point. A rough fit to them, from r²SCAN's bands, served only to choose the first of those k-points.", "The bands have a gap of 5.62 eV, against a gap of 4.46 eV in r²SCAN with spin–orbit coupling. HSE06 places f bands only roughly, so these results would be unreliable if the narrow f bands of La lay near a band edge, which this calculation doesn't tell.", "Within 0.3 eV of their bottom, the conduction bands have minima at the zone-boundary point k = (0.5, 0, 0) (one valley), at the zone-boundary point k = (0.5, 0, 0) (one valley, 0.16 eV higher) and at the zone-boundary point k = (0.5, 0.5, −0.5) (one valley, 0.27 eV higher). Here k is in the reciprocal axes of the conventional cell. Valleys with a barrier of under 15 meV between them count as one. Where two bands cross, the interpolation can make the crossing look like a valley.", "The sums count the calculated bands' states within 1.2 eV of the band edges, with BoltzTraP2's limit on the Fermi function's argument (fd._FD_XMAX) set to 60. For the second set, our script finds the mean squared velocity at each energy in bins of 0.005 meV, on up to eight randomly shifted k-meshes.", "BoltzTraP2 interpolated the bands from 233 k-points that symmetry leaves distinct, and misses further points near the edges by about 2 meV. As a check, the sums were repeated with those further points in the interpolation, with other random shifts. That changes the given tables of Seebeck coefficients and conductivities by 1% or less, with a coefficient's size taken as at least 86 μV/K and at most 500."]}, "run_times": {"this_property": ["r²SCAN+SOC single point with band energies, 7 runs (20 atoms, 36 k-points): from 18 s (bands at 8 k-points) to 74 s (bands at 68 k-points) on 16 vCPUs (Intel Xeon), summing to 5.4 min.", "Gaussian-process model of a hybrid's correction to the bands, 4 runs: 2 to 4 s each on 4 vCPUs, summing to 11 s.", "HSE06+SOC single point with band energies, 4 runs (20 atoms, 18 k-points, light settings): from 91 s (bands at 9 k-points) to 3.5 min (bands at 12 k-points) on 16 vCPUs, summing to 9.1 min.", "HSE06+SOC single point with band energies, 4 runs (20 atoms, 18 k-points, light settings): from 5.9 min (bands at 26 k-points) to 20 min (bands at 88 k-points) on 16 vCPUs (Intel Xeon), summing to 60 min.", "BoltzTraP2, band interpolation and Boltzmann transport, 2 runs (20 atoms, 20 bands): 41 s (233 irreducible k-points) and 51 s (269 irreducible k-points) on 4 vCPUs (Intel Xeon).", "BoltzTraP2, band interpolation and search for valleys (20 atoms, 20 bands, 233 irreducible k-points): 3 s on 4 vCPUs (Intel Xeon).", "Together these used 20 vCPU-hours."]}}